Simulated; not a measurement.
{"formula": "Cu5V2O10", "space_group": "P2_1/c", "property": "refractive index and optical absorption", "method": {"name": "r²SCAN by independent particles, moved to HSE06's gap, without excitons, local fields, phonons or spin–orbit coupling", "program": "dft", "known_error": "We have no test on magnets, and in our tests on 54 other crystals with direct gaps over 1.2 eV, it missed the refractive index measured below the gap by 3% on average."}, "notes": ["The onsets share the error of HSE06's gap. In our tests on nine magnetic oxides of copper, HSE06's gap was always wider than the measured one, by 1.4 eV on average.", "Coordinates of k are in the reciprocal axes of the conventional cell.", "The remaining notes are on the crystal's structure and ground state.", "r²SCAN can choose the wrong magnetic order, or give one to a crystal that really has none."], "caution": "Some of these results are doubtful; see the notes after them.", "structure": {"cell": {"a": 8.376, "b": 6.183, "c": 16.195, "beta": 108.29}, "sites": [["Cu", "4e", 0.0245, 0.0704, 0.0875], ["Cu", "4e", 0.0609, 0.576, 0.1033], ["Cu", "4e", 0.159, 0.1333, 0.7812], ["Cu", "4e", 0.2696, 0.2339, 0.9806], ["Cu", "4e", 0.3688, 0.1991, 0.6727], ["V", "4e", 0.2164, 0.669, 0.8309], ["V", "4e", 0.4358, 0.6865, 0.6066], ["O", "4e", 0.0382, 0.1926, 0.9743], ["O", "4e", 0.0737, 0.6544, 0.7277], ["O", "4e", 0.1317, 0.1991, 0.6604], ["O", "4e", 0.1716, 0.0465, 0.3919], ["O", "4e", 0.1878, 0.5797, 0.3744], ["O", "4e", 0.2928, 0.6198, 0.1133], ["O", "4e", 0.3328, 0.0649, 0.0855], ["O", "4e", 0.3962, 0.1594, 0.7978], ["O", "4e", 0.4055, 0.6502, 0.8199], ["O", "4e", 0.4901, 0.2473, 0.4739]], "relaxed_in": "r²SCAN", "starting_structure": "a measured one from the Crystallography Open Database"}, "values": {"refractive_index_at_long_wavelengths": 2.25, "electronic_permittivity": 5.07, "refractive_index_at_589_nm": 2.38, "refractive_index_at_589_nm_by_polarisation": {"along b": 2.33, "nearly perpendicular to the ab plane": 2.35, "at 5° from a": 2.47}, "birefringence_at_long_wavelengths": 0.129, "birefringence_at_589_nm": 0.138, "abbe_number": 11, "onset_of_direct_absorption_at_1_per_μm_eV": 3.14, "onset_above_band_gap_eV": 0.21, "onset_of_direct_absorption_at_10_per_μm_eV": 3.25, "direct_absorption_at_589_nm_per_μm": 0, "efficiency_of_an_ideal_solar_cell_0.5_μm_thick_by_direct_absorption_percent": 3.0}, "ground_state": {"method": "r²SCAN", "program": "dft", "energy_above_hull_meV_per_atom": 14, "magnetic_order": "ferrimagnetic"}, "notes_on_the_results": {"notes": ["Every transition is moved up by 2.09 eV, which makes the least direct gap 3.12 eV, as in HSE06. The band gap in HSE06 is 2.93 eV, and without a phonon or the flip of a spin nothing is absorbed between the two.", "The transition across r²SCAN's least direct gap, at the zone-boundary point k = (0.5, 0, 0), is weak: its Kane energy 2|p|²/m is 0.06 eV, as a mean over polarisations. That is summed over the 2 transitions within about 0.03 eV of the lowest. The first transition at that point whose mean Kane energy is 1 eV or more lies 1.97 eV higher.", "The polarisations' onsets lie close together: their spread, from where one reaches 1 per μm to where all do, is 0.05 eV.", "Up to 10 eV, the mean ε₂, smoothed, has peaks of 3.8 at 3.7 eV, 4.3 at 5.2 eV and 5.3 at 6.8 eV.", "Sunlight (AM1.5G) offers 2.2 mA/cm² above the band gap of 2.93 eV, of which a film 500 nm thick on a mirror, with no reflection at its front, absorbs 1.2 by direct transitions. With only the radiative loss of a perfect absorber with that gap, a film's efficiency would be 3.0%. That is as uncertain as the absorption near the edge.", "The shift exceeds the gap that it corrects, so the strength of the absorption near the edge is uncertain. Where that absorption is strong, the index is uncertain too, even at long wavelengths. In a magnet one shift for all transitions is crude, and those within an ion's own shell, which colour many such crystals, are missing.", "The remaining notes are on the crystal's structure and ground state.", "Without a U, the gap in r²SCAN of a compound with moments on an open d shell can be several times too narrow."]}, "run_times": {"this_property": ["HSE06 single point with band energies (68 atoms, 6 k-points, bands at 3 k-points, spin-polarised): 2.3 min on 32 vCPUs (AMD EPYC).", "r²SCAN single point with independent-particle optics, 2 runs (68 atoms, 48 k-points, spin-polarised): 5.6 min (1 k-point for the optics, 124 empty bands) and 50 min (221 empty bands) on 16 vCPUs (AMD EPYC).", "Together these used 16 vCPU-hours."]}}